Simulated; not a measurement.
{"formula": "VNiSi", "space_group": "Pnma", "property": "magnetic moments under pressure", "method": {"name": "r²SCAN, from cells of slightly less and more volume with the shape and atoms relaxed, at 0 K", "program": "dft", "known_error": "In our tests of r²SCAN on three strongly magnetic metals, the net moment's fall with pressure was within 12% of the measured one in two of them, but three times too small in YFe₂, and in 29 crystals whose d ln m/d ln V was 1 or more, another meta-GGA found no magnetic order in half, and typically differed by a factor of two in the rest."}, "notes": ["r²SCAN can give V, Cr or Mn moments that are too large, or that the real metal lacks, and may then make it far too soft. In one test, on ten metals in which a third or more of the atoms were of those elements and had at least 1 μB, three bulk moduli were 24 to 43% below the measured ones, and the rest within 18%.", "The remaining notes are on the crystal's structure and ground state.", "r²SCAN can give a metal moments that are too large, or that the real one lacks, and can choose the wrong order."], "caution": "Some of these results are doubtful; see the notes after them.", "structure": {"cell": {"a": 5.912, "b": 3.616, "c": 6.841}, "sites": [["V", "4c", 0.0251, 0.25, 0.1755], ["Ni", "4c", 0.145, 0.25, 0.56], ["Si", "4c", 0.2666, 0.25, 0.8748]], "relaxed_in": "r²SCAN", "starting_structure": "a calculated one from the Materials Project"}, "values": {"log_moment_slope_with_log_volume": 4.3, "hydrostatic_bulk_modulus_GPa": 169}, "ground_state": {"method": "r²SCAN", "program": "dft", "energy_above_hull_meV_per_atom": 0, "magnetic_order": "antiferromagnetic"}, "notes_on_the_results": {"notes": ["With 2% less and more volume (steps of 0.02 in ln V), and the shape and atoms relaxed, in the same magnetic order, the pressure changes by +3.47 and −3.29 GPa, which is a bulk modulus of 169 GPa. Each 1% of volume changes a by 0.27%, b by 0.49% and c by 0.24%.", "The integral of the spin density's size, which is 0.59 μB per atom, changes by −9.36% when squeezed and by +7.83% when stretched, so d ln m/d ln V is 4.30.", "Its elastic constants didn't settle whether the structure is mechanically stable, and these results are for it with its symmetry kept."]}, "run_times": {"this_property": ["r²SCAN relaxation in a fixed cell, 8 runs (12 atoms, 588 k-points, spin-polarised): from 24 s (1 step) to 74 s (4 steps) on 16 vCPUs (AMD EPYC), summing to 7.2 min."]}}